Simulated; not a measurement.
{"formula": "MgSO3", "space_group": "Pnma", "property": "effective masses", "method": {"name": "r²SCAN without spin–orbit coupling or phonons, as the bare bands' conductivity masses, averaged over each edge's carriers at 300 K", "program": "The DFT code and BoltzTraP2 26.3.1", "known_error": "We have no test on bands as narrow as its holes', whose masses depend strongly on the functional, and whose real carriers often hop as small polarons, while in our tests the electrons' masses of 12 semiconductors were 8% off HSE06's."}, "notes": ["A carrier's mass is the harmonic mean over directions.", "The distance to the next band is the least at one k-point, among the states within 0.1 eV of the edge.", "Values are capped at 50 mₑ. A heavier mass is only rough, and the interpolation's noise can make it far too light.", "Coordinates of k are in the reciprocal axes of the conventional cell.", "The remaining notes are on the crystal's structure and ground state.", "The gap in r²SCAN is typically 20 to 30% too narrow, by our tests."], "caution": "The crystal's structure or ground state is in some doubt; see the notes after the results.", "structure": {"cell": {"a": 9.533, "b": 5.811, "c": 4.596}, "sites": [["Mg", "4c", 0.2181, 0.25, -0.1111], ["S", "4c", 0.391, 0.25, 0.3782], ["O", "4c", 0.0467, 0.25, 0.1439], ["O", "8d", 0.1632, 0.549, 0.6871]], "relaxed_in": "r²SCAN", "starting_structure": "a calculated one from the Alexandria database"}, "values": {"electron_mass_mₑ": 1.4, "electron_masses_by_direction_mₑ": {"along c": 1.0, "along a": 1.2, "along b": 3.2}, "electron_density_of_states_mass_mₑ": 1.6, "effective_density_of_conduction_states_at_300_K_per_cm3": 5.1e+19, "conduction_bottom_at": "Γ", "distance_to_the_next_conduction_band_eV": 0.44, "hole_mass_mₑ": 7.0, "hole_masses_by_direction_mₑ": {"along c": 2.7, "along b": 20, "along a": "over 50"}, "hole_density_of_states_mass_mₑ": 16, "effective_density_of_valence_states_at_300_K_per_cm3": 1.5e+21, "valence_top_at": "near k = (0.06, 0.03, 0.45)", "distance_to_the_next_valence_band_eV": 0.0}, "ground_state": {"method": "r²SCAN", "program": "dft", "energy_above_hull_meV_per_atom": 124, "magnetic_order": "none"}, "notes_on_the_results": {"notes": ["Holes, whose edge lies at a point near k = (0.06, 0.03, 0.45): 2.71 mₑ along c, 20.5 along b and 81 along a, with a harmonic mean of 6.97. Their density-of-states mass, with all bands and valleys, is 15.5 mₑ. At the edge's own wavevector, the next band lies 0.03 eV lower. Among the states within 0.1 eV of the edge, that vertical distance falls to zero.", "The remaining notes are on the crystal's structure and ground state.", "The crystal's relaxation moved far from the starting structure.", "Another structure of this formula, one from the Materials Project in space group R-3, lies 48 meV per atom below the crystal."]}, "run_times": {"this_property": ["r²SCAN single point with band energies, 5 runs (20 atoms, 36 k-points): from 6 s (bands at 48 k-points) to 29 s (bands at 268 k-points) on 16 vCPUs, summing to 80 s.", "r²SCAN single point with band energies (20 atoms, 36 k-points, bands at 1 k-point): 8 s on 4 vCPUs (Intel Xeon).", "BoltzTraP2, band interpolation and Boltzmann transport (20 atoms, 6 bands, 523 irreducible k-points): 5 s on 4 vCPUs (AMD EPYC).", "Together these used 22 vCPU-minutes."]}}